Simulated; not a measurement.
{"formula": "Zr5In3S", "space_group": "P6_3/mcm", "property": "relaxed structure and formation energy", "method": {"name": "r²SCAN", "program": "dft", "known_error": "On alloys and other crystals with few anions or none in our tests, it missed measured formation enthalpies by 0.05 eV per atom and volumes by 1.5% on average. Its competing phases and elements may have used any of our builds. Put on one zero, their energies agreed within 0.13 meV per atom in nine of ten, but about one magnetic run in fifty ended in another state."}, "notes": ["A learned potential took the relaxation's first steps, and DFT finished it. No distortion of lower symmetry was looked for, except any that an order of spins or orbitals brings, so the crystal may be unstable against one.", "The hull is built from a list of measured and predicted phases of these elements, in the same method. Most of those were relaxed by a learned potential and then loosely by DFT, which in a few left the potential's cell as it was.", "In our tests the cohesive energies of 22 transition metals missed by 0.4 eV per atom on average, and a compound carries its elements' errors in proportion.", "The states at the Fermi level are averaged over about 0.1 eV.", "A label such as Zr1 counts that element's sites, in the structure's order.", "Our list of phases has no other structure of this formula, so none was compared."], "structure": {"cell": {"a": 8.565, "c": 6.07}, "sites": [["Zr", "4d", "1/3", "2/3", 0], ["Zr", "6g", 0.2468, 0, 0.25], ["In", "6g", 0.6014, 0, 0.25], ["S", "2b", 0, 0, 0]], "relaxed_in": "r²SCAN", "before_relaxation": {"source": "a guess, made by putting other elements into another crystal's structure, and relaxing or resizing it with learned potentials", "space_group": "P6_3/mcm", "cell": {"a": 8.591, "c": 6.014}, "sites": [["Zr", "4d", "1/3", "2/3", 0], ["Zr", "6g", 0.2484, 0, 0.25], ["In", "6g", 0.6023, 0, 0.25], ["S", "2b", 0, 0, 0]]}}, "values": {"formation_energy_eV_per_atom": -0.768, "energy_above_hull_meV_per_atom": 0, "cohesive_energy_eV_per_atom": 5.06, "band_gap_eV": 0.0, "states_at_fermi_level_per_eV_per_atom": 0.57, "unenhanced_sommerfeld_coefficient_mJ_per_K2_per_mol_of_atoms": 1.35, "density_g_per_cm3": 7.17, "volume_Å3_per_atom": 21.42, "magnetic_order": "none", "dimensions_of_bonding": 3, "is_polar": false, "nearest_neighbours_Å": {"Zr–S": 2.6, "Zr–In": 2.98}, "neighbours": {"Zr1": "6 In at 3.03 Å and 8 Zr (2 at 3.04 and 6 at 3.62 Å)", "Zr2": "2 S at 2.60 Å (71° apart), 5 In (2 at 2.98, 1 at 3.04 and 2 at 3.30 Å) and 10 Zr (4 at 3.62, 2 at 3.66 and 4 at 3.70 Å)", "In": "9 Zr at 2.98 to 3.30 Å and 2 In at 3.50 Å", "S": "6 Zr at 2.60 Å [SZr₆ octahedron]"}, "lowest_mixture_of_other_formulas": [{"formula": "Zr3InS", "space_group": "Cmcm", "share_of_atoms": 0.556, "formation_energy_eV_per_atom": -0.959, "structure_is_from": "Alexandria"}, {"formula": "ZrIn", "space_group": "P4/mmm", "share_of_atoms": 0.444, "formation_energy_eV_per_atom": -0.434, "structure_is_from": "the Materials Project"}], "energy_above_that_mixture_meV_per_atom": -42}, "notes_on_the_results": {"notes": ["The formation energy is relative to ω-Zr (lower in r²SCAN than its usual form), tetragonal In and orthorhombic S₈.", "The relaxed crystal is itself among the listed phases, one built by analogy with a form of Zr₅Sn₃S.", "No lower state came from starting with parallel or opposed spins. The first, coarse run had moments, which died in the relaxation."]}, "run_times": {"relaxation_and_ground_state": ["The learned potential PET-MAD, first guess at the structure, which DFT may not use (18 atoms): 15 s on 4 vCPUs (AMD EPYC).", "r²SCAN single point, 8 runs (18 atoms): from 12 s (96 k-points, light settings) to 44 s (96 k-points, spin-polarised, light settings) on 4 vCPUs (AMD EPYC), summing to 4.0 min.", "r²SCAN single point, 3 runs (spin-polarised, light settings): from 10 s (18 atoms, 96 k-points) to 33 s (36 atoms, 48 k-points) on 16 vCPUs (AMD EPYC), summing to 70 s.", "r²SCAN relaxation, 2 runs (18 atoms, 150 k-points, spin-polarised, 5 steps): 25 s each on 16 vCPUs (AMD EPYC).", "r²SCAN single point with band energies (18 atoms, 175 k-points, bands at 78 k-points): 16 s on 16 vCPUs (AMD EPYC).", "Together these used 53 vCPU-minutes."]}}